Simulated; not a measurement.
{"formula": "NiGeS", "space_group": "Pca2_1", "property": "elastic stiffness", "method": {"name": "r²SCAN, from the stresses under strains of about 1% with the atoms relaxed, at 0 K", "program": "dft", "known_error": "In our tests of r²SCAN on semiconductors and insulators without moments, the bulk modulus was typically 6% from the measured one (167 crystals), and the shear modulus 4%, mostly too high (57)."}, "notes": ["The constants are the independent ones, in Voigt's notation, with x along a and y in the plane of a and b.", "The first three moduli are a polycrystal's, as Hill's means of Reuss's and Voigt's bounds, and they give the sound speeds and the Debye temperature. The hydrostatic bulk modulus is a single crystal's, in the limit of zero pressure. The minimum conductivity is Cahill's estimate of what vibrations alone would carry in the same solid fully disordered, at high temperature, and isn't the crystal's.", "An elastically stable crystal can still have unstable vibrations."], "caution": "The crystal's structure or ground state is in some doubt; see the notes after the results.", "values": {"bulk_modulus_GPa": 125, "shear_modulus_GPa": 85.8, "young_modulus_GPa": 210, "poisson_ratio": 0.22, "elastically_stable": true, "elastic_constants_GPa": {"C11": 273, "C12": 52.9, "C13": 51.1, "C22": 279, "C23": 44.1, "C33": 279, "C44": 67.7, "C55": 75.4, "C66": 69.7}, "density_g_per_cm3": 6.11, "hydrostatic_bulk_modulus_GPa": 125, "bulk_modulus_bounds_GPa": [125, 125], "shear_modulus_bounds_GPa": [83.4, 88.1], "universal_anisotropy_index": 0.28, "bulk_over_shear_modulus": 1.46, "young_moduli_along_x_y_z_GPa": [256, 265, 265], "linear_compressibilities_along_x_y_z_per_TPa": [2.65, 2.65, 2.68], "longitudinal_sound_speed_km_per_s": 6.26, "transverse_sound_speed_km_per_s": 3.75, "mean_sound_speed_km_per_s": 4.15, "debye_temperature_K": 503, "minimum_lattice_thermal_conductivity_W_per_m_K": 1.3}, "structure": {"cell": {"a": 5.618, "b": 5.65, "c": 5.594}, "sites": [["Ni", "4a", 0.0058, 0.2372, 0], ["Ge", "4a", 0.1181, 0.628, 0.1143], ["S", "4a", 0.12, 0.1309, 0.3779]], "relaxed_in": "r²SCAN", "starting_structure": "a calculated one, made by putting other elements into a structure from the Materials Project or the Crystallography Open Database and relaxing it with the learned potential PET-OMat"}, "ground_state": {"method": "r²SCAN", "program": "dft", "energy_above_hull_meV_per_atom": 11, "magnetic_order": "none"}, "notes_on_the_results": {"notes": ["The remaining notes are on the crystal's structure and ground state.", "The crystal lies 11 meV per atom above another structure of this formula, one from our own calculations in space group Pmn2_1.", "In r²SCAN, a gap as narrow as this crystal's is often half the real one, or less."]}, "run_times": {"this_property": ["r²SCAN relaxation in a fixed cell for the elastic constants, 6 runs (12 atoms, 12×12×12 k-mesh): from 5.7 min to 6.8 min (both of those: 5 steps) on 16 vCPUs (AMD EPYC), summing to 38 min."]}}